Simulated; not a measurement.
{"formula": "Ca3Co4Sn4", "space_group": "I-43m", "property": "plasma frequency and Fermi velocity", "method": {"name": "r²SCAN", "program": "The DFT code and BoltzTraP2 26.3.1", "known_error": "In our tests on 28 metals, its plasma frequencies missed the measured ones by 13% in the median and were mostly too high, most of all in the magnets Fe and FeSn, at 1.7 and 2.6 times the measured."}, "notes": ["BoltzTraP2 interpolated the bands from 330 irreducible k-points. The sums over the Fermi surface are at 300 K, without spin–orbit coupling. The plasma frequency is Drude's, unscreened. All electrons are taken to have one mean free path λ, which isn't calculated. Correlations that make electrons heavier are left out.", "These are the figures of the magnetic order that is given, and can change much with that order.", "The remaining notes are on the crystal's structure and ground state.", "r²SCAN puts the magnetic metals Cr, Fe and Co too low in energy beside many of their compounds, so one that has been made can seem unstable, most of all where that element is among its competing phases.", "r²SCAN can give a metal moments that are too large, or that the real one lacks, and can choose the wrong order."], "values": {"plasma_frequency_eV": 1.72, "rms_fermi_velocity_1e5_m_per_s": 1.67, "resistivity_times_mean_free_path_1e-16_ohm_m2": 31.3}, "structure": {"cell": {"a": 7.717}, "sites": [["Ca", "6b", 0, 0.5, 0.5], ["Co", "8c", 0.1166, 0.1166, 0.1166], ["Sn", "8c", 0.3014, 0.3014, 0.3014]], "relaxed_in": "r²SCAN", "starting_structure": "a calculated one from the Alexandria database"}, "ground_state": {"method": "r²SCAN", "program": "dft", "energy_above_hull_meV_per_atom": 160, "magnetic_order": "antiferromagnetic"}, "notes_on_the_results": {"notes": ["On their own k-mesh, these sums have 0.84 states per eV and atom at the Fermi level."]}, "run_times": {"this_property": ["r²SCAN single point with band energies, 9 runs (22 atoms, 256 k-points, spin-polarised): from 35 s (bands at 19 k-points) to 8.0 min (bands at 330 k-points) on 16 vCPUs, summing to 39 min.", "BoltzTraP2, band interpolation and Boltzmann transport, 5 runs (22 atoms, 24 bands): from 4 s (28 irreducible k-points) to 9 s (330 irreducible k-points) on 4 vCPUs, summing to 28 s.", "Together these used 10 vCPU-hours."]}}